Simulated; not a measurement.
{"material": "amorphous SiO₂/largely crystalline HfO₂ with an oxide layer of La, at 3.6×10¹⁴ cations/cm²", "family": "thinner and thicker dipole layers between amorphous silica and largely crystalline hafnia", "design": {"dopant": "La", "codopant": null, "share": 50, "cations": 4}, "added_cations_1e14_per_cm2": {"La": 3.63}, "method": "Learned potentials made this structure. NEP89 quenched the two films, and PET-MAD relaxed them, and then, with every mass set to 25 u, melted the middle of the stack at 5000 K, held it at 3200 K for 4.5 ps, cooled it to 1400 K in 9 ps and then to 100 K, and relaxed it. r²SCAN at 500 eV (PAW, Γ point, dipole correction) then relaxed it for up to 12 steps, towards 0.12 eV/Å. Atoms tagged 0 stayed where the potentials put them, and those tagged 2 moved as one body. The undoped stacks' and crystalline oxides' values were calculated beforehand in the DFT code, with the same PAW files. A threshold shift is the vacuum step of a blank, which is the same stack with a layer of HfO₂, less this stack's. The blank's layer has as many cations as this one. What HSE06 adds to the blank is taken from a blank with eight. No cell was tested for whether bonds still join the silica to the hafnia.", "check_against_measurements": "At this dose the method failed its check. With La, Al and Y, mean shifts from the blank were 0.165 V off, where predicting no shift gives 0.166, though the three came out in the measured order. From the stack with no layer, which wasn't the check's zero, they were 0.05 V off. The measured values were interpolated or scaled from other doses, and the other elements and quantities are unchecked at this one. Measured with La alone, in other stacks: −55 mV for each 10¹⁴/cm² (Suarez-Segovia et al., IEEE Electron Device Letters), and −0.35 V from a cap of unknown dose (Sato et al., VLSI Symposium 2008).", "limits": "There is no silicon channel, gate metal or fixed charge, and the layer was put at the interface by hand. The potentials have no explicit long-range electrostatics. PET-MAD's energies favour large dipoles more than r²SCAN's do, so it probably exaggerates differences between layers. The slab's free faces can set its gap. The melt's height is fixed by an assumed volume for each oxide, which the added thickness mostly repeats.", "note": "This is one small glass. Its step scatters from glass to glass by 0.6 to 1.2 V, depending on the layer, so only the mean of many is a prediction. A state's shares are as the DFT code divides it among the atoms, and another division would give other shares.", "zero_of_the_shifts": "The blank only adds HfO₂ to HfO₂, which should shift nothing, yet its vacuum step lies 0.21 ± 0.05 V from that of the stack with no layer, for an unknown cause. So the zero of these shifts is unsure by about that much, and those from the blank were mostly more negative than the measured ones.", "threshold_shift_of_all_cells_V": {"mean": -0.358, "standard_error": 0.069, "cells": 128, "mean_from_the_stack_with_no_layer": -0.145}, "r2SCAN": {"vacuum_step_hafnia_less_silica_eV": -0.714, "slab_gap_eV": 4.306, "highest_filled_state_shares": {"O": 0.95, "Si": 0.0, "Hf": 0.05, "La": 0.0}, "lowest_empty_state_shares": {"O": 0.42, "Si": 0.01, "Hf": 0.53, "La": 0.04}, "threshold_shift_V": -0.749, "largest_force_left_eV_per_angstrom": 0.093, "dopants": {"La": {"effective_coordination_number": 5.62, "oxygen_bond_angstrom": 2.455, "share_of_its_oxygens_on_Si": 0.5, "share_of_its_oxygens_on_Hf": 0.71}}, "Si_O_Si_bridges": 40, "oxygens_on_one_Si": 16, "O_O_bonds": 0}, "structure_from_the_learned_potentials": {"cell_angstrom": [10.5, 10.5, 28.0], "elements": "O Si O Si O O Si Si O Si O Si O O O O Si O O O O Si Si O O O Si O O O O O Si O O O O Si O O O O Si O O Si Si Si O O O Si O O Si O O O O O O Si Si O O O O O Si Si Si Si O O O O O Hf O Hf O Hf O O O O Hf O O O Hf O O O Hf Hf O O O O O Hf O O O Hf O O O O O Hf Hf Hf Hf Hf Hf O O Hf O O O O Hf Hf O Hf O O Hf O Hf O O O O Hf Hf Hf O O O O La O O La La O O La O O", "tags": "1100011110000011101010000110011010101000100101000000110010011111111111001212111211112212122112111112212212221221121221222122121222221111221212111111111111", "positions_angstrom": [[3.123, 2.919, 12.504], [6.166, 2.745, 11.069], [5.775, 4.204, 5.577], [0.482, 7.724, 6.22], [7.397, 4.171, 7.587], [2.714, 3.63, 9.987], [5.554, 10.292, 11.028], [9.85, 9.05, 15.261], [6.392, 2.562, 14.838], [7.151, 4.893, 6.14], [1.87, 5.605, 8.455], [2.647, 4.184, 8.466], [4.549, 8.046, 6.478], [10.038, 4.964, 7.451], [7.07, 2.669, 9.702], [5.212, 6.951, 10.89], [6.42, 6.517, 9.86], [0.224, 9.252, 5.676], [7.58, 7.668, 9.741], [6.677, 8.81, 7.591], [4.976, 0.499, 15.695], [1.114, 0.074, 6.128], [10.056, 5.0, 5.82], [2.691, 8.866, 8.381], [0.391, 0.531, 7.496], [7.268, 2.886, 12.276], [2.642, 2.372, 13.945], [0.072, 7.45, 7.796], [1.223, 1.496, 5.347], [10.29, 5.903, 9.991], [0.09, 1.198, 12.288], [8.544, 4.627, 5.316], [2.766, 9.268, 9.945], [0.797, 4.043, 5.34], [5.075, 3.924, 11.094], [3.434, 2.932, 5.631], [6.82, 10.096, 10.001], [5.918, 7.465, 7.109], [4.088, 4.281, 7.73], [10.306, 6.548, 5.338], [3.916, 7.614, 13.118], [8.363, 1.619, 7.682], [0.286, 5.98, 8.476], [7.254, 5.263, 10.385], [2.669, 10.062, 6.182], [5.103, 2.136, 15.711], [9.507, 0.617, 8.304], [7.537, 9.067, 8.936], [5.611, 6.534, 8.401], [2.092, 7.518, 6.168], [8.942, 9.605, 8.409], [4.738, 3.371, 6.534], [9.995, 9.273, 11.254], [9.889, 1.129, 9.813], [7.131, 2.637, 8.071], [1.788, 3.089, 7.593], [7.266, 4.867, 13.913], [5.706, 2.26, 7.304], [6.842, 6.506, 6.172], [9.934, 3.171, 18.303], [5.352, 1.39, 11.195], [0.146, 0.222, 11.004], [3.802, 6.998, 11.657], [4.26, 9.774, 10.213], [3.118, 5.511, 11.778], [2.604, 7.887, 10.879], [5.587, 9.73, 12.534], [1.676, 10.358, 10.42], [3.487, 3.986, 11.36], [7.518, 3.268, 13.903], [1.808, 2.898, 5.956], [3.081, 8.616, 6.816], [0.274, 9.546, 14.018], [1.971, 9.076, 22.68], [1.214, 6.483, 14.474], [5.471, 9.074, 22.676], [2.265, 0.842, 14.207], [10.049, 4.981, 17.643], [6.264, 8.008, 14.974], [3.722, 2.676, 22.242], [6.943, 5.902, 16.798], [0.246, 1.444, 18.362], [0.563, 1.084, 16.376], [1.302, 4.591, 16.413], [3.724, 4.146, 20.851], [7.223, 4.144, 20.86], [7.551, 6.436, 15.088], [1.98, 6.633, 22.625], [9.972, 5.34, 12.724], [0.221, 4.149, 20.864], [7.221, 2.672, 22.247], [3.592, 5.977, 16.803], [8.747, 5.435, 19.068], [8.971, 6.632, 22.632], [4.0, 6.879, 18.603], [0.133, 8.579, 18.611], [8.865, 10.308, 15.509], [3.202, 8.634, 15.514], [2.191, 2.258, 18.088], [1.975, 3.824, 22.672], [7.225, 1.419, 20.661], [1.993, 7.104, 16.26], [3.73, 6.674, 20.666], [0.214, 1.423, 20.666], [1.477, 10.267, 18.919], [5.474, 5.263, 21.148], [0.219, 9.394, 20.866], [7.224, 6.672, 20.67], [1.17, 3.04, 14.176], [3.72, 9.394, 20.86], [8.969, 3.823, 22.68], [0.059, 1.119, 14.361], [2.886, 3.986, 17.501], [3.723, 7.925, 22.253], [0.161, 4.759, 14.492], [0.221, 7.927, 22.26], [8.971, 5.264, 21.156], [3.726, 2.85, 15.089], [5.473, 1.38, 22.612], [7.222, 7.924, 22.256], [3.72, 1.419, 20.66], [9.341, 10.43, 18.884], [7.224, 9.391, 20.862], [5.473, 6.63, 22.626], [4.788, 8.997, 14.249], [0.22, 2.676, 22.25], [5.483, 5.38, 19.068], [5.472, 0.008, 21.143], [0.223, 6.675, 20.674], [8.969, 9.075, 22.684], [1.97, 0.011, 21.149], [5.469, 3.822, 22.673], [7.163, 6.676, 18.576], [5.633, 8.028, 18.355], [8.627, 8.085, 18.214], [5.578, 0.461, 18.942], [1.97, 1.384, 22.617], [8.97, 0.012, 21.15], [6.224, 2.28, 18.834], [1.974, 5.265, 21.15], [4.922, 2.817, 17.228], [8.968, 1.381, 22.623], [7.494, 1.786, 17.621], [2.401, 5.144, 18.993], [0.34, 7.566, 12.361], [2.54, 8.153, 18.08], [9.054, 2.811, 14.212], [9.122, 4.188, 10.912], [2.748, 10.481, 16.914], [0.42, 8.849, 16.527], [9.246, 5.178, 15.824], [7.306, 9.986, 17.444], [9.12, 7.689, 14.765], [0.509, 6.737, 17.761]]}, "structure_after_r2SCAN": {"cell_angstrom": [10.5, 10.5, 28.0], "elements": "O Si O Si O O Si Si O Si O Si O O O O Si O O O O Si Si O O O Si O O O O O Si O O O O Si O O O O Si O O Si Si Si O O O Si O O Si O O O O O O Si Si O O O O O Si Si Si Si O O O O O Hf O Hf O Hf O O O O Hf O O O Hf O O O Hf Hf O O O O O Hf O O O Hf O O O O O Hf Hf Hf Hf Hf Hf O O Hf O O O O Hf Hf O Hf O O Hf O Hf O O O O Hf Hf Hf O O O O La O O La La O O La O O", "tags": "1100011110000011101010000110011010101000100101000000110010011111111111001212111211112212122112111112212212221221121221222122121222221111221212111111111111", "positions_angstrom": [[3.151, 2.843, 12.422], [6.14, 2.711, 11.022], [5.775, 4.204, 5.577], [0.482, 7.724, 6.22], [7.397, 4.171, 7.587], [2.708, 3.608, 9.968], [5.56, 10.29, 10.995], [9.83, 8.997, 14.99], [6.323, 2.541, 14.673], [7.151, 4.893, 6.14], [1.87, 5.605, 8.455], [2.647, 4.184, 8.466], [4.549, 8.046, 6.478], [10.038, 4.964, 7.451], [7.069, 2.641, 9.68], [5.225, 6.868, 10.874], [6.437, 6.484, 9.844], [0.224, 9.252, 5.676], [7.567, 7.67, 9.746], [6.677, 8.81, 7.591], [4.972, 0.465, 15.541], [1.114, 0.074, 6.128], [10.056, 5.0, 5.82], [2.691, 8.866, 8.381], [0.391, 0.531, 7.496], [7.274, 2.802, 12.188], [2.599, 2.289, 13.83], [0.072, 7.45, 7.796], [1.223, 1.496, 5.347], [10.281, 5.902, 9.98], [0.099, 1.246, 12.176], [8.544, 4.627, 5.316], [2.781, 9.227, 9.951], [0.797, 4.043, 5.34], [5.089, 3.922, 11.047], [3.434, 2.932, 5.631], [6.829, 10.119, 9.974], [5.918, 7.465, 7.109], [4.088, 4.281, 7.73], [10.306, 6.548, 5.338], [4.014, 7.572, 13.072], [8.363, 1.619, 7.682], [0.286, 5.98, 8.476], [7.294, 5.226, 10.314], [2.669, 10.062, 6.182], [5.068, 2.105, 15.569], [9.507, 0.617, 8.304], [7.537, 9.067, 8.936], [5.611, 6.534, 8.401], [2.092, 7.518, 6.168], [8.942, 9.605, 8.409], [4.738, 3.371, 6.534], [9.934, 9.311, 11.105], [9.92, 1.18, 9.77], [7.131, 2.637, 8.071], [1.788, 3.089, 7.593], [7.226, 4.825, 13.752], [5.706, 2.26, 7.304], [6.842, 6.506, 6.172], [9.836, 3.146, 18.088], [5.283, 1.381, 11.1], [0.162, 0.226, 10.938], [3.813, 6.945, 11.634], [4.286, 9.693, 10.213], [3.119, 5.465, 11.772], [2.612, 7.835, 10.86], [5.652, 9.761, 12.502], [1.698, 10.329, 10.416], [3.503, 3.955, 11.33], [7.493, 3.23, 13.793], [1.808, 2.898, 5.956], [3.081, 8.616, 6.816], [0.265, 9.517, 13.776], [1.941, 9.074, 22.417], [1.202, 6.457, 14.233], [5.442, 9.072, 22.413], [2.26, 0.758, 14.087], [10.048, 4.951, 17.437], [6.324, 8.05, 14.946], [3.692, 2.674, 21.979], [6.92, 5.784, 16.58], [0.189, 1.442, 18.157], [0.507, 1.054, 16.188], [1.296, 4.575, 16.2], [3.694, 4.144, 20.588], [7.194, 4.142, 20.597], [7.553, 6.387, 14.911], [1.95, 6.631, 22.361], [9.924, 5.221, 12.574], [0.191, 4.147, 20.6], [7.191, 2.67, 21.983], [3.56, 5.972, 16.571], [8.721, 5.443, 18.816], [8.941, 6.63, 22.368], [3.966, 6.892, 18.354], [0.104, 8.556, 18.36], [8.847, 10.266, 15.223], [3.195, 8.617, 15.359], [2.123, 2.284, 17.863], [1.945, 3.822, 22.409], [7.196, 1.417, 20.397], [1.957, 7.086, 16.03], [3.7, 6.672, 20.403], [0.184, 1.421, 20.402], [1.438, 10.268, 18.677], [5.444, 5.261, 20.885], [0.189, 9.392, 20.603], [7.195, 6.67, 20.406], [1.141, 2.978, 14.023], [3.69, 9.392, 20.596], [8.94, 3.821, 22.417], [-0.041, 1.081, 14.224], [2.9, 3.968, 17.287], [3.693, 7.923, 21.99], [0.195, 4.725, 14.328], [0.191, 7.925, 21.996], [8.942, 5.262, 20.893], [3.657, 2.788, 14.995], [5.443, 1.378, 22.349], [7.192, 7.922, 21.993], [3.691, 1.417, 20.397], [9.297, 10.404, 18.639], [7.194, 9.389, 20.598], [5.443, 6.628, 22.362], [4.829, 8.99, 14.184], [0.19, 2.674, 21.987], [5.434, 5.384, 18.812], [5.443, 0.006, 20.88], [0.194, 6.673, 20.411], [8.94, 9.073, 22.421], [1.94, 0.009, 20.886], [5.439, 3.82, 22.41], [7.128, 6.655, 18.316], [5.606, 8.016, 18.084], [8.58, 8.057, 17.892], [5.578, 0.448, 18.695], [1.94, 1.382, 22.354], [8.94, 0.01, 20.886], [6.266, 2.256, 18.599], [1.945, 5.263, 20.887], [4.908, 2.805, 17.067], [8.938, 1.379, 22.36], [7.473, 1.751, 17.329], [2.352, 5.139, 18.746], [0.197, 7.503, 12.151], [2.462, 8.134, 17.869], [9.003, 2.747, 14.133], [9.147, 4.054, 10.8], [2.683, 10.485, 16.684], [0.379, 8.812, 16.268], [9.252, 5.184, 15.614], [7.236, 9.932, 17.163], [9.108, 7.644, 14.463], [0.466, 6.724, 17.511]]}, "run_times": ["melt and quench of 2 cells with the learned potential PET-MAD, 64 runs (154 atoms): 1,943 to 4,357 s each on 4 vCPUs (AMD EPYC, Intel Xeon).", "r²SCAN relaxation, 128 runs (154 atoms): 103 to 865 s each on 16 vCPUs (AMD EPYC, Intel Xeon).", "HSE06 single point, 4 runs (154 atoms): 361 to 417 s each on 16 vCPUs (AMD EPYC)."]}